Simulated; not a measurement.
{"formula": "CsBaAu3H6", "space_group": "R3", "property": "relaxed structure and formation energy", "method": {"name": "r²SCAN", "program": "dft", "known_error": "On compounds other than oxides and halides in our tests, it missed measured formation enthalpies by 0.06 eV per atom and volumes by 1.6% on average. Its competing phases and elements may have used any of our builds. Put on one zero, their energies agreed within 0.13 meV per atom in nine of ten, but about one magnetic run in fifty ended in another state."}, "notes": ["A learned potential took the relaxation's first steps, and DFT finished it. No distortion of lower symmetry was looked for, except any that an order of spins or orbitals brings, so the crystal may be unstable against one.", "The values with spin–orbit coupling rest on a further run, with no atom moved. All the others leave it out.", "The hull is built from a list of measured and predicted phases of these elements, in the same method. Most of those were relaxed by a learned potential and then loosely by DFT, which in a few left the potential's cell as it was.", "In our tests the cohesive energies of 22 transition metals missed by 0.4 eV per atom on average, and a compound carries its elements' errors in proportion.", "The formation energy leaves out zero-point energy, which matters with so much hydrogen.", "A label such as H1 counts that element's sites, in the structure's order.", "The formation energy is relative to bcc Cs, bcc Ba, fcc Au and H₂ molecules.", "Our list of phases has no other structure of this formula, so none was compared.", "The gap in r²SCAN is typically 20 to 30% too narrow, by our tests.", "With spin–orbit coupling a gap in r²SCAN is usually too narrow, so it needn't be nearer the real one than the gap without."], "values": {"formation_energy_eV_per_atom": -0.299, "energy_above_hull_meV_per_atom": 48, "cohesive_energy_eV_per_atom": 2.75, "band_gap_eV": 2.93, "gap_is_direct": false, "least_direct_gap_eV": 3.03, "density_g_per_cm3": 5.7, "volume_Å3_per_atom": 22.96, "magnetic_order": "none", "formation_energy_with_spin_orbit_eV_per_atom": -0.299, "band_gap_with_spin_orbit_eV": 2.74, "least_direct_gap_with_spin_orbit_eV": 2.78, "dimensions_of_bonding": 3, "is_polar": true, "nearest_neighbours_Å": {"Au–H": 1.64, "Ba–H": 2.7, "Cs–H": 3.21}, "neighbours": {"Cs": "9 H (3 at 3.21, 3 at 3.24 and 3 at 3.70 Å)", "Ba": "6 H (3 at 2.70 and 3 at 2.91 Å)", "Au": "2 H at 1.64 Å (173° apart)", "H1": "1 Au at 1.64 Å, 1 Ba at 2.70 Å and 1 Cs at 3.21 Å", "H2": "1 Au at 1.64 Å, 1 Ba at 2.91 Å and 2 Cs at 3.24 and 3.70 Å"}, "shortest_distances_of_other_pairs_Å": {"Au–Au": 3.07, "Ba–Au": 3.2, "Cs–Au": 3.91}, "lowest_mixture_of_other_formulas": [{"formula": "CsAuH3", "space_group": "I4/mmm", "share_of_atoms": 0.455, "formation_energy_eV_per_atom": -0.261, "structure_is_from": "OQMD"}, {"formula": "BaAu2H", "space_group": "P-6m2", "share_of_atoms": 0.364, "formation_energy_eV_per_atom": -0.625, "structure_is_from": "our own calculations"}, {"formula": "H2", "share_of_atoms": 0.182}], "energy_above_that_mixture_meV_per_atom": 48}, "structure": {"cell": {"a": 7.822, "c": 14.299}, "sites": [["Cs", "3a", 0, 0, 0], ["Ba", "3a", 0, 0, 0.4871], ["Au", "9b", 0.0726, 0.5547, 0.9351], ["H", "9b", 0.0445, 0.2812, 0.3643], ["H", "9b", 0.0649, 0.6661, 0.8389]], "relaxed_in": "r²SCAN", "before_relaxation": {"source": "a calculated one from the Alexandria database", "space_group": "R3", "cell": {"a": 7.871, "c": 14.157}, "sites": [["Cs", "3a", 0, 0, 0], ["Ba", "3a", 0, 0, 0.4878], ["Au", "9b", 0.0719, 0.5567, 0.9361], ["H", "9b", 0.0415, 0.2812, 0.3658], ["H", "9b", 0.0607, 0.671, 0.8393]]}}, "notes_on_the_results": {"notes": ["No moments survive from a start with parallel spins.", "The band gap is indirect, from the zone-boundary point k = (0, 0.5, 1) to the zone-boundary point k = (0, 0, 1.5). The least direct gap lies at a point near k = (0, 0, 1.44). Here k is in the reciprocal axes of the conventional cell."]}, "run_times": {"relaxation_and_ground_state": ["The learned potential PET-MAD, first guess at the structure, which DFT may not use (11 atoms): 13 s on 4 vCPUs (AMD EPYC).", "r²SCAN single point, 3 runs (11 atoms): from 8 s (3×3×3 k-mesh) to 20 s (162 k-points) on 4 vCPUs (Intel Xeon), summing to 45 s.", "r²SCAN relaxation (11 atoms, 50 k-points, 7 steps): 19 s on 4 vCPUs (Intel Xeon).", "r²SCAN single point with band energies, 2 runs (11 atoms, 50 k-points): 21 s (bands at 45 k-points) and 35 s (bands at 72 k-points) on 4 vCPUs (Intel Xeon).", "r²SCAN+SOC single point with band energies, 2 runs (11 atoms, 3×3×3 k-mesh): 12 s (bands at 10 k-points) and 16 s (with a search for the band edges over many further k-points) on 16 vCPUs (Intel Xeon).", "Together these used 16 vCPU-minutes."]}}